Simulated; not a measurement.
{"formula": "V2OF7", "space_group": "Pc", "property": "electric field gradients and quadrupole couplings", "method": {"name": "r²SCAN+U+rVV10 (U = 1 eV on V)", "program": "dft", "known_error": "In our tests on 74 crystals, none a known magnet or with a U, 83 quadrupole couplings lay typically 10% from the measured ones, but small ones can be far off, and in four salts with nearly degenerate d orbitals Fe's Mössbauer splittings were mostly 1.6 to 3 times too large."}, "notes": ["The gradients are for atoms at rest. Vzz is the tensor's principal value of largest size. A coupling is the size of eQVzz/h, for the isotope's tabulated quadrupole moment Q (Stone, IAEA, INDC(NDS)-0833, 2021). A site's number counts its element's sites in the structure's order.", "The gradients are those of the magnetic state, whose order, uneven filling of the orbitals or slight distortion can give a site a gradient or an asymmetry that the structure's symmetry forbids. Where it makes a site's atoms differ, the largest is given. An NQR line leaves out the hyperfine field of that order, which would split it.", "The remaining notes are on the crystal's structure and ground state.", "In our tests on five chlorides and bromides, the gap in r²SCAN with a U was up to 1.5 eV too narrow. We have tested no fluoride, whose gap may be several eV too narrow.", "r²SCAN+U+rVV10 can choose the wrong magnetic order, or give one to a crystal that really has none.", "A U can give moments to a compound with one d electron that really has none, as it does the metal SrVO₃, and VO₂, whose ions really pair."], "caution": "The crystal's structure or ground state is in some doubt; see the notes after the results.", "values": {"sites": {"V1": {"Vzz_1e21_V_per_m2": -2.58, "asymmetry": 0.4, "Vzz_axis": "at 24° to its shortest bond (to O)", "isotope": "51V", "quadrupole_coupling_size_MHz": 3.24, "highest_NQR_line_MHz": 0.682}, "V2": {"Vzz_1e21_V_per_m2": 7.57, "asymmetry": 0.26, "Vzz_axis": "at 35° to its shortest bond (to F)", "isotope": "51V", "quadrupole_coupling_size_MHz": 9.52, "highest_NQR_line_MHz": 2.02}, "O": {"Vzz_1e21_V_per_m2": 1.59, "asymmetry": 0.51, "isotope": "17O", "quadrupole_coupling_size_MHz": 0.986, "highest_NQR_line_MHz": 0.283}, "F1": {"Vzz_1e21_V_per_m2": 8.45, "asymmetry": 0.55}, "F2": {"Vzz_1e21_V_per_m2": 13.2, "asymmetry": 0.03}, "F3": {"Vzz_1e21_V_per_m2": 10.9, "asymmetry": 0.26}, "F4": {"Vzz_1e21_V_per_m2": 7.84, "asymmetry": 0.41}, "F5": {"Vzz_1e21_V_per_m2": 7.4, "asymmetry": 0.48}, "F6": {"Vzz_1e21_V_per_m2": 12.3, "asymmetry": 0.35}, "F7": {"Vzz_1e21_V_per_m2": 8.1, "asymmetry": 0.46}}}, "structure": {"cell": {"a": 5.314, "b": 4.867, "c": 9.236, "beta": 105.73}, "sites": [["V", "2a", 0, 0.0574, 0], ["V", "2a", 0.3725, 0.5691, 0.2429], ["O", "2a", 0.2529, 0.086, 0.6118], ["F", "2a", -0.2243, -0.0207, 0.0968], ["F", "2a", 0.1577, 0.2484, 0.8625], ["F", "2a", 0.0589, 0.5898, 0.6032], ["F", "2a", 0.3893, 0.286, 0.3561], ["F", "2a", 0.5411, 0.4768, 1.117], ["F", "2a", 0.6638, 0.2646, 0.8633], ["F", "2a", 0.9055, 0.1966, 0.3666]], "relaxed_in": "r²SCAN+U+rVV10 (U = 1 eV on V)", "starting_structure": "a calculated one from the Alexandria database"}, "ground_state": {"method": "r²SCAN+U+rVV10", "program": "dft", "energy_above_hull_meV_per_atom": 26, "magnetic_order": "ferromagnetic", "kind_of_order_is_decided_in_this_method": false}, "notes_on_the_results": {"notes": ["By Löwdin's projections, V1's d orbitals hold 2.99 electrons, and dxy + dx²−y² − (dxz + dyz)/2 − dz² is −0.23, with z along the axis of Vzz; V2's d orbitals hold 2.95 electrons, and dxy + dx²−y² − (dxz + dyz)/2 − dz² is +0.57, with z along the axis of Vzz. These counts move charge from anions to cations, so they compare only between sites with like neighbours, and to about 0.03 electron. A positive imbalance makes Vzz more positive, but uneven p orbitals, which aren't counted, often outweigh it.", "The remaining notes are on the crystal's structure and ground state.", "The crystal's relaxation moved far from the starting structure.", "The crystal's strongest bonds, judged by their lengths, formed chains before its relaxation, and now form a three-dimensional network.", "The magnetic order is undecided, since the lowest states are too close to rank with confidence.", "The gap depends on the order: in r²SCAN+U+rVV10 and on the same k-points, another state, with opposed spins and no net moment, has a gap that is 0.07 eV wider.", "The electrons with a U may settle in several states, and this is the lowest that a search found in this cell."]}, "run_times": {"this_property": ["r²SCAN+U+rVV10 single point with electric field gradients (20 atoms, 168 k-points, spin-polarised): 79 s on 16 vCPUs (Intel Xeon).", "r²SCAN+U+rVV10 single point (20 atoms, 168 k-points, spin-polarised): 97 s on 16 vCPUs (Intel Xeon).", "Together these used 47 vCPU-minutes."]}}